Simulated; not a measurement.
{"series": "B on Ga's site in α-Ga2O3, at each charge, as a scatterer of heat", "what_changes": "the charge", "about": "These values are gathered from the members' own records, and the series may have further members that aren't given here. A pair of members is compared in the methods that have both. The methods disagree on it if two put it in opposite orders, each by more than any stated margin, and it's otherwise too close to tell if one is within that margin. Signs are counted likewise. A percentage is null where the mean size is within the margin. Agreement between methods doesn't show that they're right.", "quantities": [{"quantity": "the thermal resistivity that 1e20 defects per cm³ add at 300 K, in m K/kW", "methods_and_checks": ["Each value is from VASP's force constants in that method, our T-matrix for one defect, and phono3py's Boltzmann equation, with our own sum over the three lowest branches. HSE06 and PBEsol take part of their force constants from r²SCAN, so the three aren't independent. Scattering by free carriers is left out, and for dopants that give them the measured added resistivity is typically four times r²SCAN's. For other impurities r²SCAN's is typically off by a factor of 1.6, either way. Both missed our pass mark of 1.5. Defects nearly always lower the conductivity, so the tally of signs says little here."], "members": [{"member": "a charge of +4", "note": "In r²SCAN the guest has moved 1.0 Å off the site of the Ga that it replaces, so it isn't a plain substitution.", "r²SCAN": 19.1, "HSE06": 21.1, "PBEsol": 21.1}, {"member": "a charge of 0", "note": "In r²SCAN the guest has moved 0.8 Å off the site of the Ga that it replaces, so it isn't a plain substitution.", "r²SCAN": 11.0, "HSE06": 12.6, "PBEsol": 11.7}], "agreement": {"all methods": {"on_each_member's_sign": {"agree": 2, "disagree": 0}, "on_each_pair's_order": {"agree": 1, "disagree": 0}}, "HSE06 against r²SCAN": {"on_each_member's_sign": {"agree": 2, "disagree": 0}, "on_each_pair's_order": {"agree": 1, "disagree": 0}, "mean_difference": 1.8, "mean_absolute_difference_as_percent_of_the_mean_size": 12.0, "mean_absolute_difference_in_changes_between_members_as_percent_of_their_mean_size": 4.9}, "PBEsol against r²SCAN": {"on_each_member's_sign": {"agree": 2, "disagree": 0}, "on_each_pair's_order": {"agree": 1, "disagree": 0}, "mean_difference": 1.35, "mean_absolute_difference_as_percent_of_the_mean_size": 9.0, "mean_absolute_difference_in_changes_between_members_as_percent_of_their_mean_size": 16.0}}}, {"quantity": "the fall in the conductivity, as a mean over directions, at 300 K with 1e20 defects per cm³, in per cent", "methods_and_checks": ["Each value is from VASP's force constants in that method, our T-matrix for one defect, and phono3py's Boltzmann equation, with our own sum over the three lowest branches. HSE06 and PBEsol take part of their force constants from r²SCAN, so the three aren't independent. Scattering by free carriers is left out, and for dopants that give them the measured added resistivity is typically four times r²SCAN's. For other impurities r²SCAN's is typically off by a factor of 1.6, either way. Both missed our pass mark of 1.5. Defects nearly always lower the conductivity, so the tally of signs says little here."], "members": [{"member": "a charge of +4", "note": "In r²SCAN the guest has moved 1.0 Å off the site of the Ga that it replaces, so it isn't a plain substitution.", "r²SCAN": 23.6, "HSE06": 23.5, "PBEsol": 24.1}, {"member": "a charge of 0", "note": "In r²SCAN the guest has moved 0.8 Å off the site of the Ga that it replaces, so it isn't a plain substitution.", "r²SCAN": 15.1, "HSE06": 15.5, "PBEsol": 15.0}], "agreement": {"margin": 1.0, "all methods": {"on_each_member's_sign": {"agree": 2, "disagree": 0}, "on_each_pair's_order": {"agree": 1, "disagree": 0}}, "HSE06 against r²SCAN": {"on_each_member's_sign": {"agree": 2, "disagree": 0}, "on_each_pair's_order": {"agree": 1, "disagree": 0}, "mean_difference": 0.15, "mean_absolute_difference_as_percent_of_the_mean_size": 1.3, "mean_absolute_difference_in_changes_between_members_as_percent_of_their_mean_size": 5.9}, "PBEsol against r²SCAN": {"on_each_member's_sign": {"agree": 2, "disagree": 0}, "on_each_pair's_order": {"agree": 1, "disagree": 0}, "mean_difference": 0.2, "mean_absolute_difference_as_percent_of_the_mean_size": 1.6, "mean_absolute_difference_in_changes_between_members_as_percent_of_their_mean_size": 7.1}}}, {"quantity": "the guest's mean stiffness against being moved alone, as a change in per cent from that of the atom that it replaces", "methods_and_checks": ["Each value is from VASP's force constants in that method, our T-matrix for one defect, and phono3py's Boltzmann equation, with our own sum over the three lowest branches. HSE06 and PBEsol take part of their force constants from r²SCAN, so the three aren't independent. Scattering by free carriers is left out, and for dopants that give them the measured added resistivity is typically four times r²SCAN's. For other impurities r²SCAN's is typically off by a factor of 1.6, either way. Both missed our pass mark of 1.5."], "members": [{"member": "a charge of +4", "note": "In r²SCAN the guest has moved 1.0 Å off the site of the Ga that it replaces, so it isn't a plain substitution.", "r²SCAN": 69.0, "HSE06": 82.0, "PBEsol": 79.0}, {"member": "a charge of 0", "note": "In r²SCAN the guest has moved 0.8 Å off the site of the Ga that it replaces, so it isn't a plain substitution.", "r²SCAN": 74.0, "HSE06": 88.0, "PBEsol": 83.0}], "agreement": {"margin": 2.0, "all methods": {"on_each_member's_sign": {"agree": 2, "disagree": 0}, "on_each_pair's_order": {"agree": 1, "disagree": 0}}, "HSE06 against r²SCAN": {"on_each_member's_sign": {"agree": 2, "disagree": 0}, "on_each_pair's_order": {"agree": 1, "disagree": 0}, "mean_difference": 13.5, "mean_absolute_difference_as_percent_of_the_mean_size": 18.9, "mean_absolute_difference_in_changes_between_members_as_percent_of_their_mean_size": 20.0}, "PBEsol against r²SCAN": {"on_each_member's_sign": {"agree": 2, "disagree": 0}, "on_each_pair's_order": {"agree": 1, "disagree": 0}, "mean_difference": 9.5, "mean_absolute_difference_as_percent_of_the_mean_size": 13.3, "mean_absolute_difference_in_changes_between_members_as_percent_of_their_mean_size": 20.0}}}]}